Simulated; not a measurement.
{"formula": "KCaYCl6", "space_group": "P-31c", "property": "spin–orbit splittings at the band edges", "method": {"name": "r²SCAN with spin–orbit coupling", "program": "dft", "known_error": "In our tests on 11 semiconductors with no atom heavier than tellurium, r²SCAN's split-off energies were typically 5% under the measured ones (in Carrier and Wei, arXiv:cond-mat/0403409), while its gaps are usually too narrow, and its spin splittings have had only one test against measurement (Sakano et al., arXiv:1205.3005)."}, "notes": ["The bands, and so the gap, were made self-consistent with spin–orbit coupling, with no atom moved.", "The crystal has an inversion, which with time reversal keeps every level twofold, so no band's spins are split.", "Coordinates of k are in the reciprocal axes of the conventional cell.", "The remaining notes are on the crystal's structure and ground state.", "The gap of a halide in r²SCAN+rVV10 is typically 25 to 35% too narrow, by our tests."], "structure": {"cell": {"a": 7.016, "c": 12.85}, "sites": [["K", "2b", 0, 0, 0], ["Ca", "2c", "1/3", "2/3", 0.25], ["Y", "2d", "2/3", "1/3", 0.25], ["Cl", "12i", 0.0092, 0.3724, 0.6335]], "relaxed_in": "r²SCAN+rVV10", "starting_structure": "a calculated one from the Alexandria database"}, "values": {"r²SCAN_gap_without_the_coupling_eV": 5.8, "r²SCAN_gap_with_the_coupling_eV": 5.79, "valence_top_at": "near k = (0.25, 0, 0)", "conduction_bottom_at": "M", "valence_spin_splitting_meV": 0, "valence_spin_splitting_coefficient_α_eV_Å": 0, "conduction_spin_splitting_meV": 0, "conduction_spin_splitting_coefficient_α_eV_Å": 0}, "ground_state": {"method": "r²SCAN+rVV10", "program": "dft", "energy_above_hull_meV_per_atom": 20, "magnetic_order": "none"}, "notes_on_the_results": {"notes": ["Without the coupling, neither edge is a threefold level that lies clear of the other bands, so no split-off energy is given."]}, "run_times": {"this_property": ["r²SCAN single point, 2 runs (18 atoms): 17 s (75 k-points) and 18 s (32 k-points) on 4 vCPUs (Intel Xeon).", "r²SCAN single point with band energies, 2 runs (18 atoms, 32 k-points): 7 s (bands at 26 k-points) and 7 s (bands at 18 k-points) on 16 vCPUs.", "r²SCAN+SOC single point with band energies (18 atoms, 32 k-points, with a search for the band edges over many further k-points): 16 s on 16 vCPUs (Intel Xeon).", "Together these used 10 vCPU-minutes."]}}